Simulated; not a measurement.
{"material": "Zr₂Ni on 3C-SiC(110)", "family": "contacts to silicon carbide", "design": {"semiconductor": "3C-SiC", "face": "(110)", "contact": "Zr2Ni"}, "name": "Zr₂Ni on 3C-SiC(110)", "semiconductor": "3C-SiC", "semiconductor_face": "(110)", "contact": "Zr2Ni", "contact_structure": "relaxed from COD 1539772", "contact_space_group": "I4/mcm", "spin": "none, so any magnetic order is left out", "terminating_element": null, "segregated_element": null, "method": "Periodic cells of alternating semiconductor and contact, each with two interfaces and its own orientation of the contact, which takes the strain. The learned potential PET-MAD chose each cell's endings and arrangement. Our DFT code then relaxed all but the semiconductor's middle in r²SCAN (PAW, 480 eV). A barrier joins r²SCAN's Fermi level to the bulk's HSE06 band edges through the electrostatic potential in that middle, with spin–orbit coupling in the valence edge. It and the interface energy are means of the cell's two interfaces. The interface energy is against the bulk semiconductor and the strained contact, whose strain energy is the learned potential's, at the chemical potentials given, which are in the middle of any range that is left free, and against the pure element for any added atoms. That with no reservoir has each cell at the potentials that favour it least, of those that the two crystals allow. A relaxation has settled once its forces are under 0.12 eV/Å and the next step promises under 0.03 eV, or once they are under 0.35 eV/Å and two steps have gained under 0.03 eV.", "check_against_measurements": {"summary": "This method failed its comparison with measurements on such contacts. Against 8 published barriers of cleanly laid or reacted contacts on bare 6H-SiC, it was 0.39 eV off (root mean square), and 0.18 eV too high on average. Seven more, on oxygen-covered 3C-SiC, were 0.71 eV too low. Over all 15, the difference between two contacts was 0.51 eV off, which is worse than the 0.41 eV of predicting none, and had the right sign in only 12 of 23 pairs that differ by 0.2 eV or more. Most compounds, and interface energies, are unchecked. The calculated gaps are 0.11 to 0.14 eV under the measured ones in Hara's thesis (Kyoto University). So these values are this method's, and aren't known to be a real contact's.", "properties": {}}, "notes": ["every interface is clean and at 0 K; the search lets the outer 3 to 4 Å of each crystal mix, which for a reactive metal can take up most or all of the contact, as that may be only 11 Å thick", "the search is short and can miss the lowest arrangement, and the barriers have no image lowering or band bending", "the k-mesh is shifted to leave out the zone's centre, so states at a band's very edge aren't sampled; a negative barrier means that the Fermi level lies in the band, and its size is rough", "VASP supplied the band edges' small steps from the k-mesh to the true extrema, and the spin–orbit shift"], "electron_barrier_eV": 0.39, "hole_barrier_eV": 1.83, "hse06_band_gap_eV": 2.22, "interface_energy_J_per_m2": 1.31, "interface_energy_with_no_reservoir_J_per_m2": 1.43, "values_are": "means over the cells", "cells_without_a_result": 0, "barrier_standard_error_eV": 0.16, "barrier_standard_error_is": "from the 0.27 eV by which such a contact's cells usually scatter", "chemical_potentials_against_the_elements_eV": {"Si": -0.36, "C": -0.36, "Zr": -0.23, "Ni": -0.47}, "cells": [{"contact_face": "(101)", "contact_strains_percent": [4.5, -4.9], "area_angstrom2": 26.8, "formula": "C30Ni6Si31Zr12", "electron_barrier_eV": 0.42, "hole_barrier_eV": 1.8, "interface_energy_J_per_m2": 1.18, "k_mesh": [6, 6, 1], "largest_force_eV_per_angstrom": 0.084, "relaxation_settled": true, "thickest_mixed_layer_angstrom": 0.0, "contact_atoms": 18, "contact_atoms_over_3.6_angstrom_from_the_semiconductors": 10, "structure_from_the_learned_potential": {"lattice_angstrom": [[3.079, 4.354, 0.0], [-3.079, 4.354, 0.0], [-1.127, 1.539, 36.177]], "species": ["Zr", "Ni", "Zr", "Ni", "Zr", "Zr", "C", "Si", "C", "C", "Si", "Si", "Si", "Si", "C", "C", "C", "C", "Si", "Si", "Si", "C", "Si", "C", "Si", "C", "Si", "C", "Si", "C", "Si", "C", "Si", "C", "Si", "C", "Si", "C", "Si", "C", "Si", "C", "Si", "C", "Si", "C", "Si", "C", "Si", "C", "Si", "C", "Si", "Si", "C", "C", "C", "C", "Si", "Si", "Si", "C", "Si", "C", "Si", "C", "Si", "Zr", "Ni", "Zr", "Zr", "Ni", "Zr", "Zr", "Ni", "Zr", "Zr", "Ni", "Zr"], "cartesian_positions_angstrom": [[0.661, 3.359, -15.161], [-0.329, 0.567, -14.739], [0.562, 6.652, -14.307], [-0.277, 2.253, -13.017], [-1.485, 5.04, -12.406], [1.752, 4.025, -12.236], [-0.256, 3.393, -11.536], [1.105, 6.706, -11.51], [1.473, 5.424, -10.037], [-1.487, 5.472, -10.032], [0.064, 0.1, -9.949], [-0.055, 4.322, -9.941], [-1.523, 6.533, -8.519], [1.529, 6.515, -8.468], [0.007, 7.629, -8.468], [-0.007, 3.226, -8.448], [-1.531, 5.449, -6.947], [1.533, 5.432, -6.934], [0.008, 0.008, -6.924], [-0.006, 4.343, -6.92], [-1.536, 6.529, -5.395], [0.001, 7.622, -5.391], [-1.542, 2.176, -5.388], [-0.001, 3.26, -5.385], [-3.079, 4.354, -3.848], [-1.539, 5.442, -3.848], [0.0, 4.354, -3.848], [1.539, 5.442, -3.848], [-1.539, 6.531, -2.309], [0.0, 7.619, -2.309], [-1.539, 2.177, -2.309], [0.0, 3.265, -2.309], [-3.079, 4.354, -0.77], [-1.539, 5.442, -0.77], [0.0, 4.354, -0.77], [1.539, 5.442, -0.77], [-1.539, 6.531, 0.77], [0.0, 7.619, 0.77], [-1.539, 2.177, 0.77], [0.0, 3.265, 0.77], [-3.079, 4.354, 2.309], [-1.539, 5.442, 2.309], [0.0, 4.354, 2.309], [1.539, 5.442, 2.309], [-1.539, 6.531, 3.848], [0.0, 7.619, 3.848], [-1.539, 2.177, 3.848], [0.0, 3.265, 3.848], [-3.078, 4.352, 5.389], [-1.54, 5.439, 5.383], [-0.0, 4.352, 5.391], [1.54, 5.441, 5.394], [1.536, 2.176, 6.912], [-1.535, 2.172, 6.934], [-0.001, 3.266, 6.941], [-0.0, 7.611, 6.938], [-1.54, 5.43, 8.436], [1.538, 5.436, 8.482], [3.069, 4.34, 8.474], [-0.002, 4.358, 8.488], [1.468, 2.159, 9.964], [-0.018, 3.277, 10.015], [-1.52, 2.159, 10.029], [0.02, 7.606, 10.07], [-2.769, 4.703, 11.356], [1.593, 5.459, 11.575], [0.394, 3.935, 11.803], [-0.376, 6.54, 12.498], [-1.499, 4.247, 13.198], [-0.457, 1.582, 13.629], [0.551, 4.129, 14.904], [-1.456, 5.88, 15.205], [0.527, 7.565, 15.514], [-0.497, 1.476, 16.931], [1.561, 3.186, 17.301], [-0.511, 4.893, 17.688], [0.524, 7.481, 19.023], [1.594, 4.831, 19.38], [0.505, 2.236, 19.753]]}, "structure_relaxed_in_r2scan": {"lattice_angstrom": [[3.079, 4.354, 0.0], [-3.079, 4.354, 0.0], [-1.135, 1.59, 36.14]], "species": ["Zr", "Ni", "Zr", "Ni", "Zr", "Zr", "C", "Si", "C", "C", "Si", "Si", "Si", "Si", "C", "C", "C", "C", "Si", "Si", "Si", "C", "Si", "C", "Si", "C", "Si", "C", "Si", "C", "Si", "C", "Si", "C", "Si", "C", "Si", "C", "Si", "C", "Si", "C", "Si", "C", "Si", "C", "Si", "C", "Si", "C", "Si", "C", "Si", "Si", "C", "C", "C", "C", "Si", "Si", "Si", "C", "Si", "C", "Si", "C", "Si", "Zr", "Ni", "Zr", "Zr", "Ni", "Zr", "Zr", "Ni", "Zr", "Zr", "Ni", "Zr"], "cartesian_positions_angstrom": [[0.679, 3.303, -15.165], [-0.313, 0.523, -14.72], [0.556, 6.589, -14.272], [-0.224, 2.211, -13.011], [-1.486, 4.985, -12.396], [1.773, 3.981, -12.206], [-0.265, 3.351, -11.529], [1.142, 6.655, -11.535], [1.463, 5.44, -10.036], [-1.495, 5.482, -10.014], [0.051, 0.128, -9.939], [-0.064, 4.331, -9.947], [-1.528, 6.546, -8.514], [1.52, 6.528, -8.471], [0.001, 7.646, -8.467], [-0.01, 3.235, -8.448], [-1.533, 5.457, -6.94], [1.528, 5.44, -6.934], [0.006, 0.018, -6.924], [-0.01, 4.35, -6.923], [-1.538, 6.534, -5.394], [0.0, 7.626, -5.389], [-1.543, 2.179, -5.389], [-0.003, 3.264, -5.386], [-3.079, 4.354, -3.848], [-1.539, 5.442, -3.848], [0.0, 4.354, -3.848], [1.539, 5.442, -3.848], [-1.539, 6.531, -2.309], [0.0, 7.619, -2.309], [-1.539, 2.177, -2.309], [0.0, 3.265, -2.309], [-3.079, 4.354, -0.77], [-1.539, 5.442, -0.77], [0.0, 4.354, -0.77], [1.539, 5.442, -0.77], [-1.539, 6.531, 0.77], [0.0, 7.619, 0.77], [-1.539, 2.177, 0.77], [0.0, 3.265, 0.77], [-3.079, 4.354, 2.309], [-1.539, 5.442, 2.309], [0.0, 4.354, 2.309], [1.539, 5.442, 2.309], [-1.539, 6.531, 3.848], [0.0, 7.619, 3.848], [-1.539, 2.177, 3.848], [0.0, 3.265, 3.848], [-3.078, 4.354, 5.392], [-1.54, 5.441, 5.379], [-0.0, 4.353, 5.393], [1.54, 5.442, 5.392], [1.537, 2.178, 6.913], [-1.533, 2.173, 6.939], [0.002, 3.268, 6.937], [0.002, 7.613, 6.938], [-1.534, 5.437, 8.429], [1.545, 5.439, 8.483], [3.076, 4.343, 8.479], [0.0, 4.362, 8.488], [1.466, 2.168, 9.96], [-0.016, 3.283, 10.012], [-1.509, 2.158, 10.04], [0.034, 7.61, 10.081], [-2.733, 4.701, 11.372], [1.61, 5.446, 11.575], [0.403, 3.925, 11.811], [-0.41, 6.52, 12.489], [-1.484, 4.236, 13.206], [-0.487, 1.584, 13.613], [0.55, 4.152, 14.888], [-1.47, 5.898, 15.232], [0.514, 7.594, 15.497], [-0.515, 1.499, 16.94], [1.554, 3.188, 17.288], [-0.528, 4.868, 17.65], [0.509, 7.456, 19.013], [1.599, 4.828, 19.376], [0.501, 2.233, 19.726]]}}, {"contact_face": "(101)", "contact_strains_percent": [4.3, -4.6], "area_angstrom2": 53.6, "formula": "C48Ni14Si50Zr28", "electron_barrier_eV": 0.27, "hole_barrier_eV": 1.95, "interface_energy_J_per_m2": 1.32, "rough_electron_barriers_at_the_semiconductors_upper_and_lower_faces_from_the_field_in_its_middle_eV": [0.44, 0.09], "k_mesh": [6, 4, 1], "largest_force_eV_per_angstrom": 0.045, "relaxation_settled": true, "thickest_mixed_layer_angstrom": 0.0, "contact_atoms": 42, "contact_atoms_over_3.6_angstrom_from_the_semiconductors": 27, "structure_from_the_learned_potential": {"lattice_angstrom": [[3.079, 4.354, 0.0], [-9.236, 4.354, 0.0], [0.282, -1.893, 33.42]], "species": ["Zr", "Zr", "Ni", "Ni", "Zr", "Zr", "Zr", "Zr", "Zr", "Ni", "Ni", "Zr", "Si", "Si", "C", "C", "Si", "C", "Si", "Si", "C", "C", "Si", "C", "Si", "Si", "C", "C", "Si", "Si", "C", "Si", "C", "Si", "C", "Si", "C", "Si", "C", "Si", "C", "Si", "C", "Si", "C", "Si", "C", "Si", "C", "Si", "C", "Si", "C", "Si", "C", "Si", "C", "Si", "C", "Si", "C", "Si", "C", "Si", "C", "Si", "C", "Si", "C", "Si", "C", "Si", "C", "Si", "C", "Si", "C", "Si", "C", "Si", "C", "Si", "C", "Si", "C", "Si", "C", "Si", "C", "Si", "C", "Si", "C", "Si", "C", "C", "C", "C", "Si", "Si", "Si", "Si", "C", "Si", "Si", "C", "C", "Si", "C", "Si", "Ni", "Zr", "Ni", "Zr", "Zr", "Zr", "Zr", "Zr", "Ni", "Ni", "Zr", "Zr", "Zr", "Zr", "Ni", "Ni", "Zr", "Zr", "Zr", "Zr", "Ni", "Ni", "Zr", "Zr", "Zr", "Zr", "Ni", "Ni", "Zr", "Zr"], "cartesian_positions_angstrom": [[-4.022, 3.671, -12.982], [0.679, 1.401, -12.725], [-1.86, 1.796, -12.757], [-6.613, 3.953, -12.406], [-0.819, 4.449, -12.428], [-5.531, 6.514, -12.101], [-2.847, 6.192, -10.754], [1.752, 4.188, -10.577], [-2.857, 2.693, -10.544], [-5.039, 4.592, -10.322], [-0.106, 2.233, -10.214], [-7.572, 4.484, -9.886], [-0.806, 4.583, -9.813], [-4.781, 6.32, -8.651], [-6.174, 3.158, -8.599], [-6.147, 7.684, -8.562], [1.505, 2.377, -8.439], [-0.052, 3.433, -8.402], [-4.579, 2.198, -8.356], [-1.49, 2.165, -8.346], [-3.035, 3.222, -8.368], [-7.69, 5.437, -7.02], [-6.16, 4.293, -7.008], [-4.642, 5.404, -6.976], [-9.224, 4.337, -6.964], [-3.076, 4.35, -6.927], [-1.505, 1.068, -6.868], [-1.551, 5.446, -6.859], [-0.002, 4.41, -6.847], [-4.628, 6.509, -5.415], [-6.18, 3.266, -5.421], [-1.549, 6.55, -5.355], [-3.081, 3.271, -5.376], [-7.683, 6.524, -5.402], [-6.146, 7.613, -5.414], [-1.533, 2.19, -5.354], [0.014, 3.258, -5.38], [-6.157, 4.354, -3.848], [-4.618, 5.442, -3.848], [-3.079, 4.354, -3.848], [-1.539, 5.442, -3.848], [-9.236, 4.354, -3.848], [-7.696, 5.442, -3.848], [0.0, 4.354, -3.848], [-1.539, 1.088, -3.848], [-4.618, 6.531, -2.309], [-6.157, 3.265, -2.309], [-4.618, 2.177, -2.309], [-3.079, 3.265, -2.309], [-7.696, 6.531, -2.309], [-6.157, 7.619, -2.309], [-1.539, 2.177, -2.309], [0.0, 3.265, -2.309], [-6.157, 4.354, -0.77], [-4.618, 5.442, -0.77], [-3.079, 4.354, -0.77], [-1.539, 5.442, -0.77], [-6.157, 8.708, -0.77], [-7.696, 5.442, -0.77], [0.0, 4.354, -0.77], [-1.539, 1.088, -0.77], [-4.618, 6.531, 0.77], [-6.157, 3.265, 0.77], [-4.618, 2.177, 0.77], [-3.079, 3.265, 0.77], [-7.696, 6.531, 0.77], [-6.157, 7.619, 0.77], [-1.539, 2.177, 0.77], [0.0, 3.265, 0.77], [-6.157, 4.354, 2.309], [-4.618, 5.442, 2.309], [-3.079, 4.354, 2.309], [-1.539, 5.442, 2.309], [-9.236, 4.354, 2.309], [-7.696, 5.442, 2.309], [0.0, 4.354, 2.309], [-1.539, 1.088, 2.309], [-4.618, 6.531, 3.848], [-6.157, 3.265, 3.848], [-4.618, 2.177, 3.848], [-3.079, 3.265, 3.848], [-7.696, 6.531, 3.848], [-6.157, 7.619, 3.848], [-1.539, 2.177, 3.848], [0.0, 3.265, 3.848], [-6.172, 4.338, 5.397], [-4.633, 5.431, 5.406], [-3.079, 4.371, 5.36], [-1.534, 5.455, 5.406], [-9.228, 4.343, 5.385], [-7.702, 5.438, 5.397], [0.006, 4.368, 5.378], [-1.524, 1.086, 5.386], [-1.519, 2.211, 6.878], [-3.058, 3.272, 6.872], [-6.186, 3.23, 6.935], [-6.163, 7.578, 6.932], [0.018, 3.279, 6.929], [-4.612, 2.204, 6.958], [-7.7, 6.501, 6.956], [-4.632, 6.462, 6.992], [-3.004, 4.392, 8.359], [-1.536, 1.186, 8.429], [3.051, 4.324, 8.45], [0.024, 4.391, 8.451], [-7.704, 5.435, 8.489], [-1.53, 5.52, 8.524], [-6.286, 4.24, 8.546], [-4.647, 5.352, 8.586], [-2.237, 2.341, 9.826], [-3.334, 6.476, 9.915], [0.334, 1.942, 10.237], [1.503, 4.343, 10.354], [-5.8, 6.658, 10.444], [-4.425, 3.639, 10.476], [-1.3, 4.768, 10.821], [-6.854, 4.266, 12.202], [-2.167, 2.17, 12.437], [-0.045, 0.396, 12.481], [-4.73, 2.565, 12.822], [1.002, 3.084, 12.869], [-3.75, 5.249, 12.91], [-1.102, 4.695, 14.356], [-5.719, 6.908, 14.302], [-3.156, 3.027, 14.755], [-7.74, 5.164, 14.587], [-5.758, 3.439, 15.065], [-1.061, 1.156, 15.038], [0.955, 3.016, 16.354], [-3.694, 5.252, 16.402], [-1.631, 3.443, 16.734], [-6.265, 5.597, 16.748], [-0.627, 6.081, 17.082], [-5.224, 8.186, 17.079], [-1.075, 1.202, 18.369], [-5.739, 3.413, 18.518], [-0.058, 3.838, 18.718], [-4.705, 6.016, 18.894], [-2.666, 4.269, 19.17], [-7.213, 6.358, 19.176]]}, "structure_relaxed_in_r2scan": {"lattice_angstrom": [[3.079, 4.354, 0.0], [-9.236, 4.354, 0.0], [0.528, -1.861, 33.42]], "species": ["Zr", "Zr", "Ni", "Ni", "Zr", "Zr", "Zr", "Zr", "Zr", "Ni", "Ni", "Zr", "Si", "Si", "C", "C", "Si", "C", "Si", "Si", "C", "C", "Si", "C", "Si", "Si", "C", "C", "Si", "Si", "C", "Si", "C", "Si", "C", "Si", "C", "Si", "C", "Si", "C", "Si", "C", "Si", "C", "Si", "C", "Si", "C", "Si", "C", "Si", "C", "Si", "C", "Si", "C", "Si", "C", "Si", "C", "Si", "C", "Si", "C", "Si", "C", "Si", "C", "Si", "C", "Si", "C", "Si", "C", "Si", "C", "Si", "C", "Si", "C", "Si", "C", "Si", "C", "Si", "C", "Si", "C", "Si", "C", "Si", "C", "Si", "C", "C", "C", "C", "Si", "Si", "Si", "Si", "C", "Si", "Si", "C", "C", "Si", "C", "Si", "Ni", "Zr", "Ni", "Zr", "Zr", "Zr", "Zr", "Zr", "Ni", "Ni", "Zr", "Zr", "Zr", "Zr", "Ni", "Ni", "Zr", "Zr", "Zr", "Zr", "Ni", "Ni", "Zr", "Zr", "Zr", "Zr", "Ni", "Ni", "Zr", "Zr"], "cartesian_positions_angstrom": [[-4.203, 3.635, -12.975], [0.497, 1.326, -12.704], [-2.048, 1.786, -12.913], [-6.757, 3.856, -12.393], [-0.896, 4.416, -12.442], [-5.687, 6.489, -12.104], [-2.9, 6.129, -10.725], [1.759, 4.22, -10.527], [-2.846, 2.631, -10.579], [-5.06, 4.528, -10.194], [0.043, 2.249, -10.166], [-7.592, 4.411, -9.901], [-0.787, 4.551, -9.844], [-4.808, 6.285, -8.642], [-6.147, 3.177, -8.62], [-6.147, 7.676, -8.534], [1.53, 2.332, -8.434], [-0.034, 3.42, -8.402], [-4.567, 2.212, -8.382], [-1.472, 2.148, -8.388], [-3.023, 3.253, -8.411], [-7.686, 5.438, -6.985], [-6.154, 4.293, -7.005], [-4.634, 5.404, -6.957], [-9.22, 4.342, -6.953], [-3.063, 4.357, -6.94], [-1.504, 1.077, -6.874], [-1.535, 5.458, -6.87], [0.008, 4.412, -6.859], [-4.625, 6.51, -5.411], [-6.174, 3.262, -5.414], [-1.541, 6.552, -5.364], [-3.072, 3.276, -5.381], [-7.68, 6.528, -5.395], [-6.145, 7.615, -5.402], [-1.529, 2.192, -5.366], [0.016, 3.264, -5.38], [-6.157, 4.354, -3.848], [-4.618, 5.442, -3.848], [-3.079, 4.354, -3.848], [-1.539, 5.442, -3.848], [-9.236, 4.354, -3.848], [-7.696, 5.442, -3.848], [0.0, 4.354, -3.848], [-1.539, 1.088, -3.848], [-4.618, 6.531, -2.309], [-6.157, 3.265, -2.309], [-4.618, 2.177, -2.309], [-3.079, 3.265, -2.309], [-7.696, 6.531, -2.309], [-6.157, 7.619, -2.309], [-1.539, 2.177, -2.309], [0.0, 3.265, -2.309], [-6.157, 4.354, -0.77], [-4.618, 5.442, -0.77], [-3.079, 4.354, -0.77], [-1.539, 5.442, -0.77], [-6.157, 8.708, -0.77], [-7.696, 5.442, -0.77], [0.0, 4.354, -0.77], [-1.539, 1.088, -0.77], [-4.618, 6.531, 0.77], [-6.157, 3.265, 0.77], [-4.618, 2.177, 0.77], [-3.079, 3.265, 0.77], [-7.696, 6.531, 0.77], [-6.157, 7.619, 0.77], [-1.539, 2.177, 0.77], [0.0, 3.265, 0.77], [-6.157, 4.354, 2.309], [-4.618, 5.442, 2.309], [-3.079, 4.354, 2.309], [-1.539, 5.442, 2.309], [-9.236, 4.354, 2.309], [-7.696, 5.442, 2.309], [0.0, 4.354, 2.309], [-1.539, 1.088, 2.309], [-4.618, 6.531, 3.848], [-6.157, 3.265, 3.848], [-4.618, 2.177, 3.848], [-3.079, 3.265, 3.848], [-7.696, 6.531, 3.848], [-6.157, 7.619, 3.848], [-1.539, 2.177, 3.848], [0.0, 3.265, 3.848], [-6.175, 4.337, 5.402], [-4.636, 5.433, 5.403], [-3.079, 4.379, 5.362], [-1.533, 5.463, 5.401], [-9.231, 4.338, 5.396], [-7.706, 5.435, 5.389], [0.005, 4.374, 5.383], [-1.526, 1.089, 5.38], [-1.523, 2.226, 6.868], [-3.057, 3.292, 6.872], [-6.192, 3.232, 6.936], [-6.178, 7.573, 6.941], [0.014, 3.288, 6.922], [-4.612, 2.217, 6.959], [-7.715, 6.498, 6.951], [-4.639, 6.461, 6.999], [-3.0, 4.43, 8.358], [-1.545, 1.201, 8.409], [3.021, 4.288, 8.486], [0.037, 4.381, 8.473], [-7.741, 5.422, 8.47], [-1.522, 5.552, 8.53], [-6.317, 4.25, 8.554], [-4.649, 5.343, 8.6], [-2.216, 2.312, 9.836], [-3.423, 6.551, 9.973], [0.373, 1.986, 10.207], [1.594, 4.327, 10.428], [-5.773, 6.665, 10.645], [-4.442, 3.639, 10.396], [-1.317, 4.744, 10.8], [-6.835, 4.259, 12.217], [-2.168, 2.13, 12.428], [-0.032, 0.438, 12.497], [-4.743, 2.497, 12.796], [0.991, 3.079, 12.921], [-3.742, 5.191, 12.923], [-1.096, 4.676, 14.366], [-5.672, 6.901, 14.288], [-3.151, 2.988, 14.749], [-7.721, 5.168, 14.613], [-5.751, 3.411, 15.052], [-1.048, 1.139, 15.047], [0.995, 2.978, 16.345], [-3.692, 5.221, 16.38], [-1.624, 3.425, 16.711], [-6.242, 5.571, 16.76], [-0.633, 6.076, 17.074], [-5.205, 8.167, 17.081], [-1.06, 1.231, 18.329], [-5.704, 3.41, 18.529], [-0.049, 3.835, 18.663], [-4.66, 6.018, 18.877], [-2.644, 4.256, 19.154], [-7.154, 6.312, 19.161]]}}, {"contact_face": "(301)", "contact_strains_percent": [2.4, -4.9], "area_angstrom2": 53.6, "formula": "C48Ni13Si50Zr27", "electron_barrier_eV": 0.48, "hole_barrier_eV": 1.74, "interface_energy_J_per_m2": 1.42, "k_mesh": [6, 4, 1], "largest_force_eV_per_angstrom": 0.08, "relaxation_settled": true, "thickest_mixed_layer_angstrom": 0.5, "contact_atoms": 40, "contact_atoms_over_3.6_angstrom_from_the_semiconductors": 24, "structure_from_the_learned_potential": {"lattice_angstrom": [[-6.157, 0.0, 0.0], [-3.079, -8.707, 0.0], [4.01, 3.35, 32.973]], "species": ["Zr", "Zr", "Ni", "Zr", "Zr", "Ni", "Zr", "Zr", "Zr", "Zr", "Zr", "Ni", "C", "C", "C", "Si", "Si", "C", "Si", "Si", "C", "Si", "Si", "Si", "C", "Si", "C", "C", "Si", "C", "Si", "C", "Si", "C", "Si", "C", "Si", "C", "Si", "C", "Si", "C", "Si", "C", "Si", "C", "Si", "C", "Si", "C", "Si", "C", "Si", "C", "Si", "C", "Si", "C", "Si", "C", "Si", "C", "Si", "C", "Si", "C", "Si", "C", "Si", "C", "Si", "C", "Si", "C", "Si", "C", "Si", "C", "Si", "C", "Si", "C", "Si", "C", "Si", "C", "Si", "C", "Si", "C", "Si", "C", "C", "C", "Si", "Si", "Si", "C", "Si", "C", "C", "Si", "Si", "C", "Si", "Si", "C", "C", "Ni", "Si", "Zr", "Si", "Zr", "Ni", "Zr", "Zr", "Ni", "Zr", "Zr", "Ni", "Zr", "Zr", "Ni", "Zr", "Zr", "Ni", "Zr", "Zr", "Ni", "Zr", "Zr", "Ni", "Zr", "Zr", "Ni", "Zr", "Zr", "Ni"], "cartesian_positions_angstrom": [[-2.806, -5.727, -13.158], [-7.816, -8.694, -13.181], [-6.69, -4.022, -12.641], [-4.715, -8.281, -12.585], [-2.708, -2.575, -12.506], [-6.729, -6.377, -11.947], [-6.092, -1.822, -10.856], [-4.688, -4.715, -10.562], [-2.995, -7.43, -10.377], [-7.72, -4.475, -10.121], [-6.198, -8.105, -10.109], [-3.146, -2.217, -10.109], [-6.146, -0.971, -8.59], [-3.081, -5.504, -8.551], [-6.145, -5.467, -8.534], [-1.543, -2.033, -8.473], [-4.622, -2.086, -8.432], [-3.093, -1.004, -8.419], [-4.627, -6.553, -8.368], [-7.663, -6.59, -8.336], [-1.532, -3.278, -7.011], [-3.084, -4.364, -7.006], [-3.078, -8.712, -6.962], [-6.149, -4.362, -6.98], [-4.623, -3.277, -6.964], [-6.158, -8.706, -6.885], [-4.617, -7.635, -6.856], [-7.697, -7.637, -6.824], [-7.7, -6.508, -5.352], [-6.158, -1.104, -5.417], [-4.614, -6.512, -5.363], [-3.076, -1.112, -5.379], [-4.619, -2.19, -5.391], [-6.158, -5.426, -5.404], [-1.537, -2.194, -5.406], [-3.077, -5.418, -5.414], [-6.157, -4.354, -3.848], [-7.696, -7.619, -3.848], [-3.079, -4.354, -3.848], [-4.618, -7.619, -3.848], [-3.079, 0.0, -3.848], [-4.618, -3.265, -3.848], [0.0, 0.0, -3.848], [-1.539, -3.265, -3.848], [-4.618, -2.177, -2.309], [-6.157, -5.442, -2.309], [-1.539, -2.177, -2.309], [-3.079, -5.442, -2.309], [-4.618, -6.531, -2.309], [-3.079, -1.088, -2.309], [-7.696, -6.531, -2.309], [-6.157, -1.088, -2.309], [-3.079, 0.0, -0.77], [-4.618, -3.265, -0.77], [0.0, 0.0, -0.77], [-1.539, -3.265, -0.77], [-3.079, -4.354, -0.77], [-4.618, -7.619, -0.77], [-6.157, -4.354, -0.77], [-7.696, -7.619, -0.77], [-4.618, -6.531, 0.77], [-3.079, -1.088, 0.77], [-7.696, -6.531, 0.77], [-6.157, -1.088, 0.77], [-1.539, -2.177, 0.77], [-3.079, -5.442, 0.77], [-4.618, -2.177, 0.77], [-6.157, -5.442, 0.77], [-3.079, -4.354, 2.309], [-4.618, -7.619, 2.309], [-6.157, -4.354, 2.309], [-7.696, -7.619, 2.309], [0.0, 0.0, 2.309], [-1.539, -3.265, 2.309], [-3.079, 0.0, 2.309], [-4.618, -3.265, 2.309], [-1.539, -2.177, 3.848], [-3.079, -5.442, 3.848], [-4.618, -2.177, 3.848], [-6.157, -5.442, 3.848], [-7.696, -6.531, 3.848], [-6.157, -1.088, 3.848], [-4.618, -6.531, 3.848], [-3.079, -1.088, 3.848], [0.003, 0.013, 5.367], [-1.538, -3.273, 5.4], [-3.078, 0.009, 5.374], [-4.62, -3.276, 5.385], [-6.153, -4.368, 5.396], [-7.698, -7.607, 5.405], [-3.085, -4.356, 5.392], [-4.614, -7.618, 5.394], [-6.14, -1.081, 6.88], [-3.089, -1.097, 6.892], [-1.524, -2.15, 6.917], [-4.617, -2.174, 6.908], [-7.709, -6.519, 6.951], [-6.141, -5.495, 6.942], [-4.623, -6.588, 6.978], [-3.099, -5.452, 6.969], [-1.433, -3.286, 8.388], [-6.234, -8.721, 8.412], [-3.093, -4.229, 8.438], [-4.61, -3.19, 8.457], [-6.042, -4.391, 8.464], [-6.159, -0.061, 8.463], [-4.645, -7.717, 8.505], [-7.73, -7.586, 8.517], [-5.949, -2.178, 9.691], [-7.239, -6.513, 10.057], [-3.983, -6.415, 10.286], [-1.588, -3.56, 10.304], [-1.784, -0.69, 10.545], [-6.011, -4.848, 10.787], [-4.028, -3.145, 11.129], [-4.869, -0.164, 11.132], [-5.953, -7.241, 11.877], [-8.097, -5.54, 12.47], [-6.962, -2.622, 12.641], [-2.948, -0.966, 12.904], [-3.876, -8.05, 13.389], [-4.969, -5.107, 13.435], [-2.95, -3.429, 13.952], [-4.909, -1.746, 14.475], [-6.959, -7.562, 14.51], [-2.889, -5.907, 14.988], [-6.996, -4.224, 15.501], [-1.828, -1.309, 15.574], [-9.016, -8.343, 16.038], [-4.91, -6.686, 16.543], [-3.883, -3.776, 16.564], [-5.906, -2.104, 17.091], [-3.874, -0.44, 17.576], [-7.984, -6.23, 17.597], [-5.854, -4.529, 18.092], [-1.858, -2.862, 18.52], [-0.809, -0.003, 18.621], [-5.807, -7.02, 19.187]]}, "structure_relaxed_in_r2scan": {"lattice_angstrom": [[-6.157, 0.0, 0.0], [-3.079, -8.707, 0.0], [3.945, 3.306, 32.943]], "species": ["Zr", "Zr", "Ni", "Zr", "Zr", "Ni", "Zr", "Zr", "Zr", "Zr", "Zr", "Ni", "C", "C", "C", "Si", "Si", "C", "Si", "Si", "C", "Si", "Si", "Si", "C", "Si", "C", "C", "Si", "C", "Si", "C", "Si", "C", "Si", "C", "Si", "C", "Si", "C", "Si", "C", "Si", "C", "Si", "C", "Si", "C", "Si", "C", "Si", "C", "Si", "C", "Si", "C", "Si", "C", "Si", "C", "Si", "C", "Si", "C", "Si", "C", "Si", "C", "Si", "C", "Si", "C", "Si", "C", "Si", "C", "Si", "C", "Si", "C", "Si", "C", "Si", "C", "Si", "C", "Si", "C", "Si", "C", "Si", "C", "C", "C", "Si", "Si", "Si", "C", "Si", "C", "C", "Si", "Si", "C", "Si", "Si", "C", "C", "Ni", "Si", "Zr", "Si", "Zr", "Ni", "Zr", "Zr", "Ni", "Zr", "Zr", "Ni", "Zr", "Zr", "Ni", "Zr", "Zr", "Ni", "Zr", "Zr", "Ni", "Zr", "Zr", "Ni", "Zr", "Zr", "Ni", "Zr", "Zr", "Ni"], "cartesian_positions_angstrom": [[-2.713, -5.698, -13.103], [-7.78, -8.673, -13.184], [-6.602, -3.94, -12.635], [-4.703, -8.206, -12.632], [-2.664, -2.551, -12.509], [-6.578, -6.335, -11.939], [-6.116, -1.792, -10.84], [-4.696, -4.689, -10.622], [-3.017, -7.447, -10.369], [-7.713, -4.482, -10.128], [-6.209, -8.2, -10.171], [-3.137, -2.274, -10.085], [-6.152, -0.947, -8.606], [-3.085, -5.534, -8.598], [-6.153, -5.422, -8.535], [-1.539, -2.046, -8.467], [-4.639, -2.099, -8.441], [-3.103, -1.012, -8.438], [-4.672, -6.581, -8.398], [-7.626, -6.623, -8.369], [-1.54, -3.273, -6.989], [-3.085, -4.379, -7.023], [-3.084, -8.698, -6.963], [-6.156, -4.356, -6.974], [-4.624, -3.278, -6.969], [-6.162, -8.707, -6.896], [-4.628, -7.627, -6.854], [-7.698, -7.631, -6.826], [-7.703, -6.51, -5.356], [-6.16, -1.102, -5.416], [-4.618, -6.515, -5.367], [-3.08, -1.107, -5.38], [-4.618, -2.193, -5.398], [-6.161, -5.427, -5.398], [-1.543, -2.192, -5.403], [-3.082, -5.42, -5.415], [-6.157, -4.354, -3.848], [-7.696, -7.619, -3.848], [-3.079, -4.354, -3.848], [-4.618, -7.619, -3.848], [-3.079, 0.0, -3.848], [-4.618, -3.265, -3.848], [0.0, 0.0, -3.848], [-1.539, -3.265, -3.848], [-4.618, -2.177, -2.309], [-6.157, -5.442, -2.309], [-1.539, -2.177, -2.309], [-3.079, -5.442, -2.309], [-4.618, -6.531, -2.309], [-3.079, -1.088, -2.309], [-7.696, -6.531, -2.309], [-6.157, -1.088, -2.309], [-3.079, 0.0, -0.77], [-4.618, -3.265, -0.77], [0.0, 0.0, -0.77], [-1.539, -3.265, -0.77], [-3.079, -4.354, -0.77], [-4.618, -7.619, -0.77], [-6.157, -4.354, -0.77], [-7.696, -7.619, -0.77], [-4.618, -6.531, 0.77], [-3.079, -1.088, 0.77], [-7.696, -6.531, 0.77], [-6.157, -1.088, 0.77], [-1.539, -2.177, 0.77], [-3.079, -5.442, 0.77], [-4.618, -2.177, 0.77], [-6.157, -5.442, 0.77], [-3.079, -4.354, 2.309], [-4.618, -7.619, 2.309], [-6.157, -4.354, 2.309], [-7.696, -7.619, 2.309], [0.0, 0.0, 2.309], [-1.539, -3.265, 2.309], [-3.079, 0.0, 2.309], [-4.618, -3.265, 2.309], [-1.539, -2.177, 3.848], [-3.079, -5.442, 3.848], [-4.618, -2.177, 3.848], [-6.157, -5.442, 3.848], [-7.696, -6.531, 3.848], [-6.157, -1.088, 3.848], [-4.618, -6.531, 3.848], [-3.079, -1.088, 3.848], [-0.003, 0.007, 5.376], [-1.541, -3.27, 5.4], [-3.082, 0.005, 5.379], [-4.622, -3.272, 5.383], [-6.153, -4.366, 5.396], [-7.703, -7.613, 5.397], [-3.09, -4.356, 5.395], [-4.619, -7.624, 5.39], [-6.145, -1.077, 6.897], [-3.094, -1.096, 6.901], [-1.534, -2.158, 6.931], [-4.625, -2.172, 6.916], [-7.713, -6.513, 6.933], [-6.144, -5.494, 6.931], [-4.624, -6.599, 6.978], [-3.106, -5.461, 6.951], [-1.489, -3.315, 8.386], [-6.232, -8.708, 8.412], [-3.142, -4.279, 8.467], [-4.639, -3.203, 8.448], [-6.078, -4.38, 8.444], [-6.129, -0.052, 8.49], [-4.625, -7.717, 8.532], [-7.702, -7.564, 8.514], [-5.895, -2.156, 9.786], [-7.163, -6.498, 10.049], [-3.934, -6.378, 10.341], [-1.571, -3.473, 10.29], [-1.768, -0.609, 10.542], [-5.992, -4.786, 10.749], [-3.991, -3.028, 11.192], [-4.889, -0.096, 11.182], [-5.925, -7.194, 11.923], [-8.052, -5.474, 12.47], [-6.924, -2.578, 12.636], [-2.928, -0.913, 12.935], [-3.837, -7.988, 13.403], [-4.892, -5.035, 13.407], [-2.909, -3.372, 13.974], [-4.879, -1.699, 14.494], [-6.888, -7.513, 14.482], [-2.855, -5.876, 14.964], [-6.932, -4.207, 15.473], [-1.808, -1.267, 15.557], [-8.974, -8.302, 16.016], [-4.889, -6.642, 16.531], [-3.854, -3.774, 16.533], [-5.87, -2.111, 17.073], [-3.87, -0.452, 17.572], [-7.974, -6.218, 17.536], [-5.823, -4.518, 18.05], [-1.854, -2.851, 18.437], [-0.846, -0.018, 18.525], [-5.806, -7.012, 19.173]]}}], "notes_on_the_results": {"notes": ["the search could add or remove atoms at the chemical potentials given, as if from a reservoir, and the interface energy includes what that gained; had the two crystals been their only source, with pure elements left over, the same cells would give 1.43 J/m², or less if those elements reacted in turn"]}, "run_times": ["structure search with the learned potential PET-MAD, 3 runs (79 to 140 atoms): 438 to 952 s each on 16 vCPUs (AMD EPYC).", "r²SCAN relaxation in our DFT code, 3 runs (79 to 140 atoms): 87 to 202 s each on 16 vCPUs (AMD EPYC, Intel Xeon).", "r²SCAN single point in our DFT code (79 atoms): 319 s on 16 vCPUs (Intel Xeon).", "r²SCAN single point in our DFT code, 2 runs (138 to 140 atoms): 262 to 324 s each on 16 vCPUs (Intel Xeon)."]}